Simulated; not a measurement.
{"film": "amorphous Ga–Zn oxide (Ga:Zn = 5:1)", "defect": "one H in an oxygen vacancy", "series": "Single H atoms in oxygen vacancies in amorphous Ga–Zn oxide (Ga:Zn = 5:1), from site to site", "method": "Plane-wave PAW DFT in our DFT code, at the one k-point (¼, ¼, ¼) and at the film's own fixed lattice. r²SCAN found the structures, with the middle of a smooth cutoff at 330 eV in the searches and then at 540 eV. HSE06, DD-PBE0 and HISS are single points at those structures, at 510 eV. DD-PBE0 has 1/ε∞ = 0.309 of exact exchange, by the film's calculated ε∞, and HISS is a double range-separated hybrid. An even number of electrons was relaxed without spin, and then tested for a lower magnetic state in r²SCAN, but in the hybrids only at saddles with a narrow gap. \"HSE06, relaxed\" is no single point, but has each structure converged again in HSE06. At each charge DFT relaxed starting structures about the site, and for a full shell that stayed there a learned potential proposed more. The lowest form at the site was taken, which needn't be the lowest in the cell. Where hops were searched, it then settled, step by step, into any lower minimum that it reaches with its electrons kept, either over less than 0.2 eV or, if that minimum is no hop away, by a way no higher than its lowest hop. Values are for the settled form unless they say otherwise. Only forms with the H on metal were searched, and a hydroxyl beside trapped electrons may lie lower. Further electrons count as the defect's if a metal within 4.2 Å of the H has a good share of them, so their trap may be a new bond beside it. Some starts at −1 moved metals or an O by 1 to 3 Å to make room for one, and how fast such a form arises is unknown. The learned potential followed up only the first round of those starts, and only where that gave a new or lower form. A formation energy has the Fermi level at the conduction edge, counts O from ½O₂ and H from ½H₂ at rest, and has Kumagai and Oba's correction for a charge's images. A level (q/q′) is the Fermi level at which those charges tie. Levels are counted from the same method's conduction edge in the perfect cell, with its atoms at rest, so a negative one is in the gap and a positive one in the band. That edge is at Γ, from a 2×2×2 mesh. Electrons that spread over more than a quarter of the atoms are the band's, and give no value. Atoms' shares and charges, lengths and harmonic wavenumbers are r²SCAN's. A free energy adds the ideal gas and three modes for each atom that comes or goes, and no other change in the film's vibrations or edges. To see whether the glass itself had relaxed, each full shell's form was undone, with any missing O put back in the best of up to 25 holes. A form one hop away wasn't, and may include such a gain. It's the end of one of the lowest few hops, and others may end lower. In, Ga and Zn count as bonded to O within 2.65, 2.35 and 2.5 Å, and to H within 2.45, 2.2 and 2.25. A bond to O is broken or made if it passes that by 0.15 Å on both sides. Coordinates are in Å from the O, the vacant site, the H or the middle of two H.", "film's_making": "The film is modelled by 8 cubic, periodic and stoichiometric cells of 174 atoms, with no surface and no hydrogen of their own. A learned potential cooled each from a melt, at 10 K/ps from 1,900 to 700 K, at no pressure. r²SCAN relaxed the cells to zero pressure, though a cube keeps a shear stress of about 1 GPa, and aged them: it put a vacancy (neutral, and +2) or a proton at each O, or a hydride beside each metal atom, relaxed, undid that and relaxed again, and kept any form that was over 0.04 eV lower with no O–O or metal–metal bond. A wider search can still find lower ones. A sputtered or ALD film isn't made so, and its structure may differ.", "known_errors": "At 34 sites r²SCAN's search was repeated with twice the effort and another seed. Of their 60 forms, 49 kept their energy within 0.05 eV. Seven came out lower, by up to 0.4 eV (about 30% of r²SCAN's gap), and four higher, by up to 0.75. Forms in five compositions were relaxed again in cells eight times as large, in r²SCAN at the lower cutoff and with no new search. Some bare vacancies then gave their electrons to the band, and fell by 0.4 to 1.5 eV (30% of r²SCAN's gap or more), so the small cell can hold forms that a film wouldn't. They were all three neutral ones whose filled level lay within 0.3 eV of the conduction edge, three of 13 from there to 0.7, and seven of nine at +1 within 0.6, but none of 13 deeper forms. With electrons kept at the defect, 39 levels moved by 0.05 eV (root mean square; 4% of that gap), and 81 formation energies by 0.06, but 20 others, in which more than five atoms move over 0.5 Å, by 0.18 (15%). At the same structures, 16 r²SCAN levels differed in VASP by 0.04 eV, and 40 formation energies by 0.07 (root mean squares; 3 and 5% of the gap). From each method's conduction edge, 29 levels lay on average 0.57 eV higher in r²SCAN than in the RPA with G₀W₀'s edge, and 0.40 higher in HSE06 (19 and 14% of G₀W₀'s gap). DD-PBE0's and HISS's differed from the RPA's by 2 and 5% of it (root mean squares), though their gaps are 17% wider. Those tests were made before starts that rearrange the film were added at −1. With about twice the starts, that form's energy then stayed within 0.05 eV at 11 of 16 sites, fell at two, by up to 0.7 eV (about half of r²SCAN's gap), and rose at three, by up to 0.5. In cells eight times as large, 20 forms with two electrons trapped beside one H were relaxed again too. Five of the nine whose filled level lay over r²SCAN's conduction edge or within 0.3 eV of it gave them to the band, but none of 11 deeper ones. With their electrons kept, their levels moved by 0.05 eV (root mean square; 3% of r²SCAN's gap). ", "lab_check": "We found no measured thermodynamic level or formation energy of this defect in an amorphous film, so those and their trends with composition are unchecked. In crystalline ZnO, r²SCAN makes H on an O site a shallow donor, as is observed. Five of hydrogen's harmonic wavenumbers in crystalline ZnO and In₂O₃ were 5.3% from measured ones in r²SCAN (root mean square, with the stretches' anharmonicity taken out), which just misses our bar of 5%. This defect's two were 8% low and 5% high. HSE06's gap of amorphous InGaZnO₄ is 21% under measured ones, and DD-PBE0's and HISS's are 8 to 9% over.", "cell": {"atoms": "Ga60 Zn12 O102", "side_Å": 12.83, "film's_density_g/cm³": 5.2}, "site": "cell 5, site 72 (Ga3), an O that was chosen at random, apart from its cell's others", "that_O_in_the_perfect_film": {"its_metals_(and_how_many_O_each_has)": "Ga at 1.84 Å (4 O), Ga at 1.88 Å (4 O), Ga at 1.90 Å (4 O)", "Bader_charge_e": -1.31, "electron's_potential_energy_over_the_mean_at_O_eV": -0.39, "atoms_within_3.5_Å_xyz": "O 0.00 0.00 0.00; Ga 1.75 -0.19 0.52; Ga -1.21 1.44 0.01; Ga -0.09 -0.57 -1.81; O 0.32 -2.27 -1.50; O -0.75 2.07 -1.66; O 2.21 1.62 0.66; O -2.83 0.63 -0.01; O 2.80 -0.82 -0.85; O 1.18 0.28 -2.94; O -1.66 -0.27 -2.73; O -1.01 2.85 1.15; O 2.43 -1.02 1.98"}, "cell's_gap_eV": {"r²SCAN": 2.24, "HSE06": 3.39, "DD-PBE0": 4.71, "HISS": 4.43, "HSE06, relaxed": 3.41}, "calculated_static_permittivity_in_the_correction": 11.0, "charges": [{"charge": "+1", "starting_structures": "29", "hydrogen_is": "H on metal", "hydrogen": [{"nearest_O_Å": 2.469, "its_metals": "Ga at 1.55 Å (3 O)", "Bader_charge_e": -0.36}], "from_the_chosen_site_Å": 0.62, "film's_change": {"furthest_move": "Ga by 1.07 Å", "move_over_0.5_Å": "4 Ga, 5 O and 1 Zn", "bonds_broken": "3 Ga–O and 3 Zn–O", "bonds_made": "9 Ga–O and 1 Zn–O"}, "atoms_within_3.5_Å_xyz": "H 0.00 0.00 0.00; Ga 1.54 -0.13 0.00; O -0.22 -1.51 -1.94; Ga -0.40 0.13 -2.61; O 1.98 1.76 0.18; O 2.42 -0.91 1.40; O 2.63 -0.63 -1.40; Ga 0.79 2.89 0.95; O -2.15 -1.26 1.93; O -3.01 0.90 -0.61; O -0.88 2.02 -2.33; Ga -2.05 2.34 -0.93; O -0.87 3.23 0.18; Ga 1.38 -1.46 2.82; O 0.21 2.35 2.56", "H's_wavenumbers_cm⁻¹": [1932, 705, 536], "formation_energy_eV": {"r²SCAN": 3.9, "HSE06": 4.09, "DD-PBE0": 4.71, "HISS": 4.91, "HSE06, relaxed": 4.11}, "of_which_the_images'_correction_in_r²SCAN_eV": 0.09, "a_lower_form_one_hop_away": {"hop": "from H on metal to a hydroxyl", "barrier_in_r²SCAN_eV": 0.94, "formation_energy_eV": {"r²SCAN": 3.77, "HSE06": 3.91, "DD-PBE0": 4.58, "HISS": 4.89, "HSE06, relaxed": 3.94}}, "to_add_for_a_free_energy_eV": {"note": "Those two gases can't be in equilibrium together. In H₂, water sets a far lower potential for O, which wasn't calculated."}}, {"charge": "0", "starting_structures": "12, of which 4 gave electrons to the conduction band", "hydrogen_is": "H on metal", "hydrogen": [{"nearest_O_Å": 2.711, "its_metals": "Ga at 1.55 Å (3 O)", "Bader_charge_e": -0.37}], "trapped_electrons": {"of_the_highest_filled_level": "Ga with 3 O has 19% (and gains 0.41 e), Ga with 3 O has 19% (and gains 0.33 e)", "closest_of_those_metals": "Ga–Ga at 2.59 Å, against 2.93 in the perfect film"}, "from_the_chosen_site_Å": 1.04, "film's_change": {"furthest_move": "O by 0.55 Å", "move_over_0.5_Å": "1 O", "bonds_broken": "1 Ga–O and 1 Zn–O", "bonds_made": "2 Ga–O"}, "trapped_electrons'_Kohn–Sham_level_eV": {"r²SCAN": -0.71, "HSE06": -1.42, "DD-PBE0": -2.59, "HISS": -2.12, "HSE06, relaxed": -1.37}, "formation_energy_eV": {"r²SCAN": 5.06, "HSE06": 5.02, "DD-PBE0": 5.11, "HISS": 5.37, "HSE06, relaxed": 5.02}}, {"charge": "−1", "starting_structures": "50, of which 9 gave electrons to the conduction band, 5 went to another place or bonding and 1 trapped their charge elsewhere in the film", "hydrogen_is": "H on metal", "hydrogen": [{"nearest_O_Å": 2.614, "its_metals": "Ga at 1.54 Å (3 O)", "Bader_charge_e": -0.38}], "trapped_electrons": {"of_the_highest_filled_level": "Ga with 3 O has 20% (and gains 0.65 e), Ga with 3 O has 19% (and gains 0.59 e)", "closest_of_those_metals": "Ga–Ga at 2.35 Å, against 2.93 in the perfect film"}, "from_the_chosen_site_Å": 1.4, "film's_change": {"furthest_move": "O by 0.60 Å", "move_over_0.5_Å": "3 O", "bonds_broken": "1 Ga–O and 1 Zn–O", "bonds_made": "2 Ga–O"}, "atoms_within_3.5_Å_xyz": "H 0.00 0.00 0.00; Ga 1.44 0.28 -0.46; O 2.40 -0.55 0.86; Ga 1.22 -0.99 2.20; O -0.14 -1.27 -2.56; O -2.37 -0.75 1.45; O 1.91 2.15 -0.34; O 0.30 -2.43 1.55; Ga -1.41 2.11 -1.45; Ga -0.52 0.46 -2.86; O -0.05 0.09 2.96; Ga -1.54 -2.36 1.30; O 2.45 -0.12 -1.95; O 0.17 2.70 2.09; Ga -1.89 0.47 2.88", "H's_wavenumbers_cm⁻¹": [2002, 754, 544], "trapped_electrons'_Kohn–Sham_level_eV": {"r²SCAN": -0.89, "HSE06": -1.65, "DD-PBE0": -2.81, "HISS": -2.33, "HSE06, relaxed": -1.63}, "formation_energy_eV": {"r²SCAN": 4.58, "HSE06": 4.22, "DD-PBE0": 3.76, "HISS": 4.1, "HSE06, relaxed": 4.21}, "of_which_the_images'_correction_in_r²SCAN_eV": 0.14, "to_add_for_a_free_energy_eV": {"for its H, against 0.05 bar of H₂": {"100 °C": 0.32}, "note": "Those two gases can't be in equilibrium together. In H₂, water sets a far lower potential for O, which wasn't calculated."}}], "level_(+1/−1)_from_the_conduction_edge_eV": {"r²SCAN": 0.34, "HSE06": 0.07, "DD-PBE0": -0.47, "HISS": -0.4, "HSE06, relaxed": 0.05}, "that_level_with_the_lower_forms_one_hop_away_eV": {"r²SCAN": 0.41, "HSE06": 0.16, "DD-PBE0": -0.41, "HISS": -0.39, "HSE06, relaxed": 0.14}, "stable_charge_at_the_conduction_edge,_before_any_hop": {"r²SCAN": "+1", "HSE06": "+1", "DD-PBE0": "−1", "HISS": "−1", "HSE06, relaxed": "+1"}, "those_methods_agree_on_it": false, "formation_energy_of_this_site's_vacancy_with_no_H,_before_any_settling_elsewhere,_by_charge_eV": {"+2": {"r²SCAN": 5.14, "HSE06": 5.66, "DD-PBE0": 6.96, "HISS": 7.16, "HSE06, relaxed": 5.7}, "0": {"r²SCAN": 4.32, "HSE06": 4.19, "DD-PBE0": 4.3, "HISS": 4.65, "HSE06, relaxed": 4.19}}, "energy_of_filling_it_from_H₂,_for_each_H,_with_electrons_at_the_conduction_edge_eV": {"from charge 0 to +1": {"r²SCAN": -0.42, "HSE06": -0.1, "DD-PBE0": 0.41, "HISS": 0.26, "HSE06, relaxed": -0.08}, "from charge +2 to +1": {"r²SCAN": -1.24, "HSE06": -1.57, "DD-PBE0": -2.25, "HISS": -2.26, "HSE06, relaxed": -1.59}}, "notes": ["At charge +1, the film doesn't go back once the defect is undone, but in r²SCAN stays 0.13 eV over where it began.", "At charge −1, a start in which the vacancy or its H went to another place or bonding lay 0.7 eV lower in the search."], "note_on_the_runs": "A run of rough relaxations has up to four, with the time of all and the steps of the longest.", "run_times": ["rough r²SCAN relaxations of a search, in our DFT code, 34 runs (174 atoms): 95 to 1,917 s each on 4 vCPUs (AMD EPYC, Intel Xeon).", "relaxations with a learned potential, and not DFT, 2 runs (174 atoms): 5 to 6 s each on one shared H100.", "rough r²SCAN relaxations of a search, in our DFT code (174 atoms): 121 s on 8 vCPUs (AMD EPYC 9755).", "rough r²SCAN relaxations of a search, in our DFT code, 9 runs (174 atoms): 10 to 46 s each on one H100.", "r²SCAN relaxation and single point, in our DFT code, 5 runs (174 atoms): 12 to 18 s each on one H100.", "single points in HSE06, DD-PBE0, HISS, with the search for lower states, in our DFT code, 4 runs (174 atoms): 38 to 133 s each on one H100.", "HSE06 relaxation and single point, in our DFT code, 4 runs (174 atoms): 21 to 65 s each on one H100.", "r²SCAN force constants by finite differences, in our DFT code, 3 runs (174 atoms): 304 to 472 s each on 8 vCPUs (AMD EPYC 9755, Intel Xeon).", "the molecule O₂ in each method, in our DFT code (2 atoms): 44 s on one H200.", "the molecule H₂ in each method, in our DFT code (2 atoms): 41 s on one H200.", "r²SCAN relaxation and single point, in our DFT code (174 atoms): 148 s on 8 vCPUs (AMD EPYC).", "single points in r²SCAN, HSE06, DD-PBE0, HISS, with the search for lower states, in our DFT code (174 atoms): 126 s on one H100.", "single points in HSE06, with the search for lower states, in our DFT code (174 atoms): 47 s on one H100."]}